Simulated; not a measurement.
{"formula": "BaGa2GeSe6", "space_group": "P1", "property": "orbital make-up of the electronic states", "method": {"name": "r²SCAN+rVV10, with Löwdin's projections of the states", "program": "our DFT code", "known_error": "In our tests on 61 crystals, our DFT code and VASP agreed within 0.05 eV on a centre and 1 point on a share nine times in ten, but another choice of orbitals often changes a share by 10 to 60% of itself, and typically moves a centre by 0.1 eV, or by 0.3 for an early metal's d and 0.7 for a metal's p."}, "notes": ["Our DFT code projects the states on free atoms' orbitals, made orthogonal by Löwdin's method, and our own script averages over energy, so counts and shares are approximate.", "A shell's centre is the mean energy of the middle 80% of its filled states, over all its element's atoms, and its marks are the means around their 10% and 90% points. Its count includes its share of the bonds, so a formally empty shell has one too.", "Energies are from the valence-band top, and states are counted down to −17 eV. A shell may have gaps between its marks, so its centre is a mean and needn't be a level. Weight in a distant band can pull a mark far out, and the centre too.", "The shares of the highest filled and the lowest empty state are means over any states that are degenerate with them. Those within 0.3 eV can differ, since a flatter band nearby can outweigh that state.", "The rest of the states lies in shells that aren't named, such as most elements' outer s, or in no orbital, as between the atoms. Most metals' empty p shells aren't projected on, so their neighbours' counts and shares take in part of that weight.", "The empty d shell of Ba is projected on for the shares, and not for the counts.", "The d shell of Ba is wide enough to take in part of the neighbours' states, so its weight in the filled states can be too high.", "These states are calculated without spin–orbit coupling, which would split Ba 5p and Se 4p.", "The remaining notes are on the crystal's structure and ground state.", "The gap in r²SCAN+rVV10 is typically 20 to 30% too narrow, by our tests."], "structure": {"cell": {"a": 6.482, "b": 6.543, "c": 6.621, "alpha": 99.33, "beta": 102.23, "gamma": 99.08}, "sites": [["Ba", "1a", 0, 0, 0], ["Ga", "1a", 0.5412, 0.394, 0.8313], ["Ga", "1a", 0.806, 0.5329, 0.4162], ["Ge", "1a", 0.389, 0.8206, 0.5576], ["Se", "1a", 0.1259, 0.5893, 0.2783], ["Se", "1a", 0.2496, 0.1347, 0.5843], ["Se", "1a", 0.4455, 0.7372, 0.8956], ["Se", "1a", 0.5755, 0.2554, 0.1467], ["Se", "1a", 0.7219, 0.881, 0.4672], ["Se", "1a", 0.8866, 0.4474, 0.7573]], "relaxed_in": "r²SCAN+rVV10", "starting_structure": "a calculated one from the Materials Project"}, "values": {"filled_shells": {"Ba 5p": {"electrons_per_atom": 6.0, "centre_eV": -12.87, "lower_mark_eV": -13.2, "upper_mark_eV": -12.4}, "Ga 4s": {"electrons_per_atom": 1.0, "centre_eV": -7.0, "lower_mark_eV": -13.2, "upper_mark_eV": -4.1}, "Ga 4p": {"electrons_per_atom": 1.8, "centre_eV": null, "lower_mark_eV": null, "upper_mark_eV": -1.4}, "Ge 4s": {"electrons_per_atom": 1.3, "centre_eV": -9.38, "lower_mark_eV": -14.0, "upper_mark_eV": -6.4}, "Ge 4p": {"electrons_per_atom": 2.3, "centre_eV": null, "lower_mark_eV": null, "upper_mark_eV": -2.0}, "Se 4p": {"electrons_per_atom": 4.6, "centre_eV": -2.09, "lower_mark_eV": -5.2, "upper_mark_eV": -0.4}}, "shares_within_0.3_eV_of_the_valence_band_top_percent": {"Se 4p": 92, "Ba 5d": 3, "Ga 4p": 2, "Ge 4p": 1, "the rest": 3}, "shares_within_0.3_eV_of_the_conduction_band_bottom_percent": {"Se 4p": 46, "Ge 4s": 25, "Ba 5d": 7, "Ga 4p": 6, "Ga 4s": 6, "Ge 4p": 1, "the rest": 9}, "shares_of_the_highest_filled_state_percent": {"Se 4p": 93, "Ba 5d": 2, "Ga 4p": 1, "the rest": 4}, "shares_of_the_lowest_empty_state_percent": {"Se 4p": 41, "Ge 4s": 22, "Ba 5d": 11, "Ga 4s": 8, "Ga 4p": 7, "Ge 4p": 2, "the rest": 9}}, "ground_state": {"method": "r²SCAN+rVV10", "program": "our DFT code", "energy_above_hull_meV_per_atom": 0, "magnetic_order": "none"}, "notes_on_the_results": {"notes": ["Part of Ga 4p lies far down, among the s bands, which pull its lower mark down to −12.9 eV, and can pull its centre too, which comes out at −5.47 eV, so neither is given as a value.", "Part of Ge 4p lies far down, among the s bands, which pull its lower mark down to −12.7 eV, and can pull its centre too, which comes out at −5.38 eV, so neither is given as a value.", "The highest energy at which Ba 5p holds most of the states is −12.75 eV, with no empty range between that and the next filled states."]}, "run_times": {"this_property": ["Our DFT code, r²SCAN+rVV10 single point with density of states, 2 runs (10 atoms, 4×4×4 k-mesh, 9×9×9 k-mesh for the density of states): 80 to 94 s each on 16 vCPUs (AMD EPYC).", "Of these, the runs added for the analysis of the shells (methods run: r²SCAN+rVV10) used 25 vCPU-minutes.", "Of these, the runs added for the analysis of the band edges (methods run: r²SCAN+rVV10) used 21 vCPU-minutes.", "A calculation may also rest on runs that weren't added for it."]}}